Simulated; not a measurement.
{"formula": "Li7Sr2CuN4", "space_group": "Imm2", "property": "spin–orbit splittings at the band edges", "method": {"name": "r²SCAN with spin–orbit coupling", "program": "dft", "known_error": "In our tests on 11 semiconductors with no atom heavier than tellurium, r²SCAN's split-off energies were typically 5% under the measured ones (in Carrier and Wei, arXiv:cond-mat/0403409), while its gaps are usually too narrow, and its spin splittings have had only one test against measurement (Sakano et al., arXiv:1205.3005)."}, "notes": ["The bands, and so the gap, were made self-consistent with spin–orbit coupling, with no atom moved.", "Coordinates of k are in the reciprocal axes of the conventional cell."], "caution": "Some of these results are doubtful; see the notes after them.", "values": {"r²SCAN_gap_without_the_coupling_eV": 0.61, "r²SCAN_gap_with_the_coupling_eV": 0.6, "valence_top_at": "near k = (0.5, 0.02, 0.21)", "conduction_bottom_at": "near k = (0.5, 0.5, 0.42)", "valence_spin_splitting_meV": 1, "valence_spin_splitting_coefficient_α_eV_Å": "under 0.05", "conduction_spin_splitting_meV": 6, "conduction_spin_splitting_coefficient_α_eV_Å": 0.08}, "structure": {"cell": {"a": 3.706, "b": 3.812, "c": 27.11}, "sites": [["Li", "2a", 0, 0, 0], ["Li", "2a", 0, 0, 0.1463], ["Li", "2a", 0, 0, 0.4693], ["Li", "2a", 0, 0, 0.6741], ["Li", "2b", 0, 0.5, 0.3953], ["Li", "2b", 0, 0.5, 0.7171], ["Li", "2b", 0, 0.5, 0.9259], ["Sr", "2a", 0, 0, 0.5724], ["Sr", "2b", 0, 0.5, 0.8227], ["Cu", "2b", 0, 0.5, 0.2503], ["N", "2a", 0, 0, 0.3908], ["N", "2a", 0, 0, 0.7528], ["N", "2b", 0, 0.5, 0.0034], ["N", "2b", 0, 0.5, 0.6398]], "relaxed_in": "r²SCAN", "starting_structure": "a calculated one from the Materials Project"}, "ground_state": {"method": "r²SCAN", "program": "dft", "energy_above_hull_meV_per_atom": 8, "magnetic_order": "none"}, "notes_on_the_results": {"notes": ["r²SCAN's gap with the coupling, 0.60 eV, is well under HSE06's with spin–orbit coupling, 1.39, which can make the spin splittings many times too large.", "Without the coupling, neither edge is a threefold level that lies clear of the other bands, so no split-off energy is given.", "Spins at the valence edge: the band's two branches lie 1.1 meV apart. The edge lies 0.076 Å⁻¹ from the zone-boundary point k = (0.5, 0, 0.5), where time reversal makes them meet, and under 1 meV higher than the band there. Near that point they have no splitting that is linear in k, or one with a coefficient under 0.05 eV Å. The fit gives about 0.016, which is too small to be resolved here.", "Spins at the conduction edge: the band's two branches lie 6.3 meV apart. The edge lies 0.097 Å⁻¹ from the zone-boundary point k = (0.5, 0.5, 0), where time reversal makes them meet, and 3.0 meV lower than the band there. Near that point they part by 2αk, with a linear coefficient α of 0.08 eV Å roughly along [1 0 0], under 0.05 along [0 0 1], and next to nothing at right angles to both. The spins mix Rashba's pattern with a radial one. Their component along any one axis makes up at most 73% of their squared length, with each direction of k weighted by its splitting squared. Rashba's pattern makes up 19% of the spins' squared length, with the same weights.", "The remaining notes are on the crystal's structure and ground state.", "At its size, the gap in r²SCAN is typically 20 to 40% too narrow, by our tests, and can be under half the real one."]}, "run_times": {"this_property": ["r²SCAN+SOC single point with band energies (14 atoms, 96 k-points, with a search for the band edges over many further k-points): 20 s on 16 vCPUs (AMD EPYC)."]}}